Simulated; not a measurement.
{"formula": "Mn4N", "space_group": "Pm-3m", "property": "dilute substitutional solute", "of": {"solute": "Al"}, "method": {"name": "r²SCAN supercell, relaxed in a fixed cell and corrected for its strain", "program": "dft", "known_error": "In pure non-magnetic metals, plain r²SCAN missed 22 measured heats of solution by 0.13 eV on average and up to 0.5, 32 changes of volume by 0.6 Å³ and up to 3.8, with transition metals' the worst, and 18 bindings with a vacancy by 0.07 eV and up to 0.2, and all three heats at saturation were 0.3 to 0.7 eV too high; no compound was checked; no magnet was checked in this functional."}, "notes": ["One atom of Al took the place of one of Mn or N in a ferrimagnetic supercell of 60 atoms that repeats every 9.7 Å, and the atoms were relaxed in the fixed cell. Each of three unlike sites was calculated.", "An element's sites are numbered in the order in which the structure lists them.", "The remaining notes are on the crystal's structure and ground state.", "r²SCAN can give a metal moments that are too large, or that the real one lacks, and can choose the wrong order.", "r²SCAN's large moments on Mn made several metals' volumes over 5% too large in our tests."], "caution": "Some of these results are doubtful; see the notes after them.", "structure": {"cell": {"a": 3.973}, "sites": [["Mn", "1a", 0, 0, 0], ["Mn", "3c", 0, 0.5, 0.5], ["N", "1b", 0.5, 0.5, 0.5]], "relaxed_in": "r²SCAN", "starting_structure": "a calculated one from the Materials Project"}, "values": {"replaces": "Mn", "site": ["Mn", "1a", 0, 0, 0], "heat_of_solution_from_its_element_eV": -0.44, "chemical_potential_of_the_replaced_atom_for_that_heat_from_its_element_eV": -0.04, "heat_of_solution_at_saturation_eV": 1.31, "change_of_volume_Å3_per_solute_atom": -1.7, "solute_moment_μB": -0.3}, "ground_state": {"method": "r²SCAN", "program": "dft", "energy_above_hull_meV_per_atom": 0, "magnetic_order": "ferrimagnetic"}, "notes_on_the_results": {"notes": ["Its heat of solution on Mn1 is −0.44 eV, counted from fcc Al (space group Fm-3m), so dissolving it gives off heat. That is for the growth of the host that favours the solute most, with a chemical potential, counted from the element at 0 K, of −0.04 eV for Mn, in equilibrium with solid Mn₂N (structure by analogy). The heat would be 0.23 eV on Mn2 and 3.70 eV on N, in the growth that favours each. So those differences needn't be site preferences. The Al prefers the site of Mn1 to that of N by 4.31 eV where the host is grown poorest in Mn, and the site of Mn1 to that of N by 4.10 eV where it is poorest in N. At saturation the heat on Mn1 is 1.31 eV, with chemical potentials, counted from the elements at 0 K, of −1.71 eV for Al and 0.00 eV for Mn, in equilibrium with elemental Mn and solid AlN from the Materials Project. The higher the heat at saturation, the less dissolves.", "With the Al on Mn1, relaxing moves the nearest atoms: 12 Mn by 0.02 Å inwards. The Al stays on the site, and as nearest neighbours has 12 Mn at 2.79 Å. By the cell's stress and the host's bulk modulus, each atom of Al would shrink the crystal by 1.7 Å³, or 13% of a mean atom's volume. The Al has a moment of 0.27 μB, against the host's. It changes the crystal's net moment by +3.58 μB.", "On Mn2 the Al would change the volume by −0.2 Å³, has next to no moment, and has 2 N at 2.00 Å. On N it would change the volume by +16.1 Å³, ends 0.78 Å off the site, has next to no moment, and has 7 Mn at 2.22 to 2.63 Å.", "No site between the atoms was calculated. Each cell was relaxed again after the Al had been pushed 0.3 Å off its place, so that no symmetry could hold it. That lowered the cell's energy by 0.83 eV for the lone Al on N, and the results above are for that form. A lower form may still have been missed. Zero-point motion and the entropy of vibrations are left out.", "The remaining notes are on the crystal's structure and ground state.", "Learned potentials relaxed some other structures of this formula and put them higher, and DFT didn't calculate them, so one may still be lower."]}, "run_times": {"this_property": ["Choice of a supercell: 3 s on 16 vCPUs (AMD EPYC).", "r²SCAN single point, 3 runs (5 atoms, 2,304 k-points, spin-polarised): 45 to 53 s each on 4 vCPUs (AMD EPYC), summing to 2.5 min.", "r²SCAN single point, 3 runs (60 atoms, 192 k-points, spin-polarised): 4.3 to 6.0 min each on 16 vCPUs (AMD EPYC), summing to 15 min.", "r²SCAN single point (60 atoms, 192 k-points, spin-polarised): 7.7 min on 32 vCPUs (AMD EPYC).", "r²SCAN relaxation in a fixed cell, 10 runs (60 atoms, 3×3×3 k-mesh, spin-polarised): from 60 s (4 steps) to 10 min (11 steps) on 16 vCPUs, summing to 30 min.", "Together these used 16 vCPU-hours.", "Its runs, timed or not, include those on the perfect crystal, but not any shared ones behind its elements' energies and its competing phases."]}}